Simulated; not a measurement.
{"formula": "BaMnO3", "space_group": "P6_3/mmc", "property": "an insulator's band gap by Slater's half-occupation idea, a semilocal stand-in for GW", "method": {"name": "the DFT-1/2 method, starting from the crystal as relaxed in r²SCAN+U (U = 1.7 eV on Mn)", "program": "VASP 6.6.1; Quantum ESPRESSO 7.5 for the free atoms' tabulated potentials", "run_in": "PBEsol-1/2", "in_general": "Ferreira, Marques and Teles's method (2008) adds to PBEsol the change in an atom's potential on losing half an electron, cut off to give the widest gap. It is self-consistent, without spin–orbit coupling. Quantum ESPRESSO's atomic code gives that change in the potential, and VASP the levels. Our own scripts trim the change, add it to the PAW data, choose the shells and radii, and find the band edges.", "caveats": ["Its base functional and its rule for d shells were kept here partly because the alternatives overshot measured gaps further, and this crystal may have been among those compared."]}, "caution": "Some of these results are doubtful; see the notes after them.", "structure": {"cell": {"a": 5.715, "c": 4.842}, "sites": [["Ba", "2c", "1/3", "2/3", 0.25], ["Mn", "2a", 0, 0, 0], ["O", "6h", 0.8517, 0.7034, 0.25]], "relaxed_in": "r²SCAN+U (U = 1.7 eV on Mn)", "starting_structure": "a calculated one from the Materials Project"}, "values": {"band_gap_in_PBEsol-1/2_in_eV": 2.24, "excess_of_the_least_direct_gap_over_the_band_gap_in_PBEsol-1/2_in_eV": 0.18}, "notes_on_the_results": {"notes": ["Band gap in PBEsol-1/2, by VASP, on the structure and in the magnetic order that r²SCAN+U gave: 2.24 eV, indirect. The least direct gap is 2.43 eV. That is in the zone of the magnetic cell, which is twice as large as the crystal's primitive cell and folds its bands.", "In plain PBEsol, the valence top's projection on the atoms' orbitals is 59% Mn d and 39% O p. Half an electron was taken from O 2p.", "The radii were scanned on a coarser k-mesh, where plain PBEsol gives a gap of 1.81 eV. With O 2p's potential cut off at 1.05, 1.23 and 1.44 Å, the gap is 2.22, 2.27 and 2.22 eV, against 1.81 without it, so 1.23 Å was taken. With Mn 3d's potential cut off at 0.43, 0.50 and 0.59 Å, the gap is 2.26, 2.25 and 2.24 eV, against 2.27 without it, so it was left out.", "With the correction, the projection is 70% Mn d and 29% O p at the valence top, and 80% Mn d and 18% O p at the conduction bottom. Both edges have much Mn d in them. The correction lowers all of a shell's orbitals alike, so the method is unreliable for such a gap.", "The method is poor for magnets. In our tests the gaps of Fe₂O₃, MnO and NiO lay 0.6, 1.6 and 3.3 eV under the measured ones, Cr₂O₃'s wasn't widened, and CoO's and EuO's stayed closed. Both spins have the same correction here, but Doumont, Tran and Blaha (2019) did little better on the first five with one that depends on the spin.", "Band gap in r²SCAN+U itself, by our DFT code in the ground state: 2.75 eV, direct.", "Moments within atomic spheres in PBEsol-1/2: Mn 2.36 μB (r²SCAN+U has 2.54)."], "on_the_method": {"caveats": ["With the correction, the projection is 70% Mn d and 29% O p at the valence top, and 80% Mn d and 18% O p at the conduction bottom. Both edges have much Mn d in them. The correction lowers all of a shell's orbitals alike, so the method is unreliable for such a gap.", "The method is poor for magnets. In our tests the gaps of Fe₂O₃, MnO and NiO lay 0.6, 1.6 and 3.3 eV under the measured ones, Cr₂O₃'s wasn't widened, and CoO's and EuO's stayed closed. Both spins have the same correction here, but Doumont, Tran and Blaha (2019) did little better on the first five with one that depends on the spin."]}}, "run_times": {"this_calculation": ["VASP, PBEsol-1/2 ground state and band-edge search, with the coarser runs that choose the correction (20 atoms, 36 k-points, spin-polarised): 36 min on 16 vCPUs (Intel Xeon)."]}}